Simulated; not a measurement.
{"formula": "YAlO3", "space_group": "P6_3/mmc", "property": "relaxed structure and ground state", "method": {"name": "r²SCAN", "program": "dft", "in_general": "The crystal is relaxed with density functional theory in a plane-wave PAW code, using r²SCAN, a meta-GGA functional, with spin. DFT starts from a learned potential's guess (PET-MAD or PET-OMat) where that lies near the starting structure, and from the starting structure too where the guess goes far. A few collinear magnetic orders are tried wherever a moment survives, and the relaxation keeps the starting symmetry unless such an order lowers it. All this is at 0 K, for perfectly ordered crystals, without zero-point energy, spin–orbit coupling, a Hubbard U or long-range dispersion forces.", "caveats": ["This hexagonal YAlO₃ follows an early report. A later study finds that compound to hold carbonate."]}, "values": {"volume_Å3_per_atom": 11.75, "density_g_per_cm3": 4.63, "formation_energy_eV_per_atom": -3.525, "cohesive_energy_eV_per_atom": 6.77, "band_gap_eV": 4.37, "least_direct_gap_eV": 4.7, "magnetic_order": "none"}, "structure": {"cell": {"a": 3.456, "c": 11.365}, "sites": [["Y", "2a", 0, 0, 0], ["Al", "2c", "1/3", "2/3", 0.25], ["O", "2b", 0, 0, 0.25], ["O", "4f", "1/3", "2/3", 0.0916]], "relaxed_in": "r²SCAN", "starting_structure": "a calculated one from the Materials Project", "before_relaxation": {"space_group": "P6_3/mmc", "cell": {"a": 3.489, "c": 11.484}, "sites": [["Y", "2a", 0, 0, 0], ["Al", "2c", "1/3", "2/3", 0.25], ["O", "2b", 0, 0, 0.25], ["O", "4f", "1/3", "2/3", 0.0917]]}}, "notes_on_the_results": {"notes": ["Relaxed YAlO₃: space group P6_3/mmc, 10 atoms in the primitive cell, 11.75 Å³ per atom, 4.63 g/cm³", "Neighbours: Y has 8 O (6 at 2.25 and 2 at 2.84 Å). Al has 5 O (2 at 1.80 and 3 at 2.00 Å) [AlO₅ trigonal bipyramid]. O1 has 3 Al at 2.00 Å and 2 Y at 2.84 Å. O2 has 1 Al at 1.80 Å and 3 Y at 2.25 Å. The shortest Y–Y distance is 3.46 Å, Al–Al 3.46 Å and Y–Al 3.47 Å.", "Formation energy: −3.525 eV per atom, from hcp Y (space group P6_3/mmc, ferromagnetic in r²SCAN, unlike the real metal; the moments lower it by about 40 meV per atom), fcc Al (space group Fm-3m) and O₂ molecules.", "Magnetism: no moments survive from a start with parallel spins.", "Band gap (r²SCAN): 4.37 eV, indirect, from K to Γ. The least direct gap is 4.70 eV, at Γ."]}, "run_times": {"this_calculation": ["The learned potential PET-MAD, first guess at the structure, which DFT may not use (10 atoms): 9 s on 4 vCPUs (Intel Xeon).", "r²SCAN single point, 2 runs (10 atoms): 5 s (484 k-points) and 14 s (98 k-points, spin-polarised) on 4 vCPUs.", "r²SCAN relaxation (10 atoms, 98 k-points, 5 steps): 5 s on 4 vCPUs (AMD EPYC).", "r²SCAN single point with band energies, 2 runs (10 atoms, 98 k-points): 5 s (bands at 6 k-points) and 10 s (bands at 58 k-points) on 4 vCPUs (AMD EPYC).", "Together these used 3.2 vCPU-minutes."]}}